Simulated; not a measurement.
{"material": "amorphous Sn₄₈Zn₃₇Ge₁₅ oxide", "family": "amorphous oxide semiconductors", "design": {"base": "Sn", "second": "Ge", "second_percent": 15, "third": "Zn", "third_percent": 37, "fourth": null, "fourth_percent": 0}, "nominal_atomic_percent": {"Ge": 5.7, "O": 61.98, "Sn": 18.25, "Zn": 14.07}, "method": "One cell of this glass, which learned potentials quenched from the melt and DFT then relaxed. One cell's values scatter about the glass's. Springs kept the hot anions from pairing. So fast a quench leaves more disorder than a real glass has, and the composition may really crystallise or unmix. VASP then calculated the cells in r²SCAN+rVV10 at one k-point, without spin. A cell counts as relaxed if no force is over 0.15 eV/Å. A learned potential proposes how the ions follow a strain or a field, and directions in which it slides are pinned. That can leave one cell's modulus a fifth too high. The moduli are Voigt's averages, an upper bound. Neighbours are counted within 1.32 times the cation's usual distance to its three nearest anions, and their means are over the cations. The mean bond length averages each kind of bond's median. The formation energy is from the elements' crystals and molecules, whose runs had their own cutoff and k-meshes, with no correction. The electrons' responses are plain r²SCAN's. ε∞ is from our DFT code, by perturbation theory on a 3×3×3 mesh, with the cells as VASP had relaxed them. The ions' part of κ is VASP's, with Born charges from a finite field at one k-point. The spectrum is VASP's, of independent electrons on a 3×3×3 mesh, with the empty bands raised by HSE06's shift. Tauc's line is fitted where α is 30,000 to 200,000 per cm, and no gap is given where it ends well below the cells' lowest transitions. The index is at 633 nm, from our DFT code's ε∞, with that spectrum's dispersion.", "check_against_measurements": {"summary": "Against measurements on dense films and bulk glasses of oxides and oxynitrides, this method's mean error, and its root-mean-square error in a change, were: density 1% low and 5% (45 cases); Young's modulus 18% low and 21% (29 cases); index 1% high and 3% (34 cases); dielectric constant κ 3% low and 37% (76 cases); Tauc gap 13% low and 23% (31 cases, and 1 with no value). Over amorphous materials of all sorts, they were 1% high and 2% for 50 bond lengths, and 1% high and 13% for 53 coordination numbers. No formation energy or thermal conductivity was compared. Those cases had ε∞ from VASP's finite field at one k-point, so the index and κ with our DFT code's ε∞ haven't been compared with measurements.", "properties": {"density": {"bar": "met", "least_change_taken_as_resolved": "12%"}, "Young's modulus": {"bar": "missed, with an error in a change of 21% (23% among films), against a bar of 11% and 64% for predicting no change", "least_change_taken_as_resolved": "26%"}, "refractive index": {"bar": "missed, with an error in a change of 4.1% among films, against a bar of 3.5% and 19% for predicting no change", "least_change_taken_as_resolved": "7%"}, "dielectric constant κ": {"bar": "missed, with an error in a change of 37% (45% among films), against a bar of 15% and 90% for predicting no change", "least_change_taken_as_resolved": "57%"}, "mean bond length": {"bar": "missed, with an error in a change of 2.7% among films, against a bar of 2% and 22% for predicting no change", "least_change_taken_as_resolved": "4%"}, "mean coordination number": {"bar": "missed, with an error in a change of 13% (15% among films), against a bar of 10% and 69% for predicting no change", "least_change_taken_as_resolved": "17%"}}}, "atoms_in_the_cell": {"Ge": 6, "O": 62, "Sn": 18, "Zn": 14}, "density_g_per_cm3": 5.918, "youngs_modulus_gpa": 99.725, "mean_coordination": 5.079, "mean_bond_length_angstrom": 2.006, "formation_energy_ev_per_atom": -1.689, "static_dielectric_constant": 16.024, "refractive_index": 2.062, "bulk_modulus_gpa": 92.742, "shear_modulus_gpa": 37.752, "electronic_dielectric_constant": 4.052, "hse06_gap_between_levels_at_gamma_ev": 2.4, "failures": [], "structure_from_the_learned_potential": {"cubic_cell_side_angstrom": 10.822, "positions_angstrom": {"Ge": [[9.071, 1.975, 9.584], [5.751, 1.441, 6.301], [6.12, 5.942, 0.64], [1.448, 7.35, 1.362], [4.923, 4.74, 6.632], [10.195, 4.81, 5.274]], "O": [[5.983, 1.415, 4.531], [3.265, 5.323, 6.762], [1.098, 2.173, 3.251], [5.457, 1.8, 9.553], [10.662, 2.084, 10.281], [4.96, 8.59, 2.123], [3.592, 3.818, 3.263], [4.373, 0.603, 7.005], [10.203, 0.442, 6.514], [5.269, 1.099, 2.028], [1.097, 5.066, 4.999], [4.817, 5.777, 1.786], [0.548, 10.493, 4.326], [9.525, 8.637, 2.602], [1.71, 8.517, 2.612], [8.509, 6.628, 9.188], [8.94, 0.285, 9.01], [2.137, 6.029, 2.297], [5.868, 5.355, 5.322], [5.735, 7.286, 10.297], [2.507, 8.76, 6.106], [3.556, 5.201, 10.269], [9.822, 8.549, 7.573], [5.518, 10.221, 10.773], [3.764, 6.95, 4.726], [4.171, 3.023, 0.647], [8.551, 9.293, 5.363], [4.957, 2.992, 6.574], [1.293, 3.695, 0.88], [0.278, 9.121, 10.017], [7.175, 10.08, 2.979], [0.337, 7.768, 5.31], [1.47, 6.929, 7.941], [6.818, 7.264, 3.779], [9.832, 5.635, 6.804], [9.11, 5.877, 4.35], [8.17, 9.128, 0.37], [0.03, 5.253, 9.449], [2.924, 3.351, 8.56], [7.085, 9.401, 8.42], [3.617, 9.325, 9.158], [9.418, 3.681, 1.442], [7.393, 7.165, 6.558], [10.733, 6.964, 0.617], [7.319, 1.03, 6.851], [5.018, 7.729, 7.378], [6.924, 3.58, 2.971], [3.395, 0.083, 3.796], [5.676, 5.063, 8.216], [2.536, 1.244, 10.051], [7.983, 1.533, 0.159], [0.385, 0.192, 1.383], [2.579, 7.613, 0.052], [5.299, 9.43, 5.312], [6.47, 4.399, 10.724], [3.01, 10.241, 0.838], [9.379, 1.264, 3.377], [9.592, 3.183, 5.146], [1.882, 10.723, 7.715], [8.448, 3.17, 8.573], [1.631, 2.344, 5.896], [7.581, 6.411, 1.457]], "Sn": [[6.763, 7.348, 8.46], [1.859, 10.256, 9.658], [10.707, 2.167, 1.657], [10.602, 7.302, 9.067], [7.319, 10.55, 10.138], [4.267, 8.644, 0.191], [8.573, 10.281, 7.133], [4.812, 3.704, 9.558], [2.031, 6.797, 5.876], [3.115, 4.526, 1.411], [9.269, 7.442, 5.816], [1.819, 10.484, 2.747], [4.31, 1.052, 0.263], [0.043, 1.557, 4.968], [5.282, 10.414, 3.441], [5.669, 7.433, 5.387], [3.958, 9.492, 7.134], [7.598, 8.297, 2.213]], "Zn": [[7.301, 5.366, 3.644], [10.484, 4.999, 0.528], [2.671, 1.743, 7.402], [1.58, 2.953, 9.889], [2.411, 5.419, 8.687], [5.105, 2.723, 3.098], [3.838, 7.138, 2.892], [7.865, 2.219, 3.984], [10.079, 9.359, 0.886], [9.137, 4.87, 8.472], [2.254, 3.479, 4.499], [9.308, 10.145, 3.76], [7.524, 3.232, 1.122], [0.77, 9.683, 6.223]]}}, "structure_relaxed_by_dft": {"cubic_cell_side_angstrom": 10.792, "positions_angstrom": {"Ge": [[9.07, 1.92, 9.492], [5.692, 1.437, 6.322], [6.095, 5.919, 0.644], [1.434, 7.333, 1.387], [4.901, 4.741, 6.597], [10.188, 4.803, 5.233]], "O": [[6.015, 1.432, 4.561], [3.246, 5.327, 6.739], [1.182, 2.046, 3.178], [5.427, 1.792, 9.505], [10.65, 2.041, 10.222], [5.024, 8.566, 2.087], [3.588, 3.802, 3.272], [4.259, 0.6, 6.949], [10.035, 0.494, 6.419], [5.269, 1.099, 2.048], [1.116, 5.085, 4.967], [4.798, 5.764, 1.8], [0.554, 10.44, 4.341], [9.475, 8.579, 2.604], [1.779, 8.503, 2.627], [8.513, 6.567, 9.179], [8.952, 0.213, 8.964], [2.119, 6.0, 2.315], [5.84, 5.316, 5.264], [5.714, 7.264, 10.27], [2.488, 8.8, 6.253], [3.552, 5.179, 10.242], [9.783, 8.522, 7.547], [5.493, 10.206, 10.715], [3.754, 7.033, 4.734], [4.231, 3.039, 0.682], [8.481, 9.243, 5.329], [4.923, 2.992, 6.606], [1.294, 3.679, 0.89], [0.287, 9.058, 10.011], [7.189, 10.086, 2.99], [0.359, 7.79, 5.299], [1.446, 6.91, 7.924], [6.838, 7.257, 3.773], [9.813, 5.607, 6.771], [9.122, 5.882, 4.297], [8.125, 9.098, 0.358], [0.071, 5.215, 9.431], [2.906, 3.351, 8.518], [7.032, 9.301, 8.386], [3.544, 9.365, 9.119], [9.402, 3.64, 1.433], [7.394, 7.098, 6.541], [10.692, 6.935, 0.634], [7.181, 0.952, 7.015], [5.009, 7.639, 7.374], [6.923, 3.583, 2.92], [3.414, 0.028, 3.843], [5.69, 5.078, 8.179], [2.526, 1.298, 10.119], [7.963, 1.511, 0.101], [0.396, 0.144, 1.335], [2.582, 7.562, 0.073], [5.36, 9.405, 5.351], [6.476, 4.4, 10.65], [3.024, 10.222, 0.879], [9.377, 1.264, 3.292], [9.563, 3.182, 5.046], [1.576, 0.081, 7.794], [8.47, 3.112, 8.453], [1.564, 2.378, 5.869], [7.567, 6.373, 1.465]], "Sn": [[6.751, 7.227, 8.442], [1.781, 10.318, 9.668], [10.696, 2.125, 1.617], [10.568, 7.278, 9.045], [7.29, 10.499, 10.061], [4.237, 8.64, 0.169], [8.503, 10.214, 7.098], [4.798, 3.693, 9.517], [2.038, 6.834, 5.888], [3.113, 4.512, 1.42], [9.258, 7.42, 5.771], [1.828, 10.493, 2.761], [4.312, 1.065, 0.285], [0.032, 1.542, 4.909], [5.302, 10.405, 3.46], [5.692, 7.389, 5.368], [4.079, 9.43, 7.13], [7.535, 8.294, 2.184]], "Zn": [[7.346, 5.372, 3.531], [10.454, 4.986, 0.552], [2.573, 1.748, 7.384], [1.546, 2.995, 9.839], [2.383, 5.414, 8.683], [5.125, 2.751, 3.093], [3.811, 7.166, 2.885], [7.88, 2.249, 3.937], [10.04, 9.298, 0.889], [9.158, 4.815, 8.447], [2.256, 3.496, 4.504], [9.27, 10.111, 3.741], [7.51, 3.209, 1.065], [0.743, 9.713, 6.296]]}}, "run_times": ["r²SCAN response to a field in our DFT code, 4 runs (100 atoms): 27 to 33 s each on one H100."]}